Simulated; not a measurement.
{"formula": "YScC", "space_group": "P3m1", "property": "plasma frequency and Fermi velocity", "method": {"name": "r²SCAN+rVV10", "program": "The DFT code and BoltzTraP2 26.3.1", "known_error": "In our tests on 28 metals, its plasma frequencies missed the measured ones by 13% in the median and were mostly too high, most of all in the magnets Fe and FeSn, at 1.7 and 2.6 times the measured."}, "notes": ["BoltzTraP2 interpolated the bands from 518 irreducible k-points. The sums over the Fermi surface are at 300 K, without spin–orbit coupling. The plasma frequency is Drude's, unscreened. All electrons are taken to have one mean free path λ, which isn't calculated. Correlations that make electrons heavier are left out.", "These are the figures of the magnetic order that is given, and can change much with that order."], "structure": {"cell": {"a": 3.477, "c": 5.874}, "sites": [["Y", "1a", 0, 0, 0], ["Sc", "1b", "1/3", "2/3", 0.4372], ["C", "1c", "2/3", "1/3", 0.2431]], "relaxed_in": "r²SCAN+rVV10", "starting_structure": "a calculated one from the Alexandria database"}, "values": {"plasma_frequency_eV": 1.42, "rms_fermi_velocity_1e5_m_per_s": 1.76, "resistivity_times_mean_free_path_1e-16_ohm_m2": 45.2, "lowest_plasma_frequency_eV": 0.97, "highest_plasma_frequency_eV": 1.6, "resistivity_times_mean_free_path_along_best_axis_1e-16_ohm_m2": 35.7, "resistivity_times_mean_free_path_along_worst_axis_1e-16_ohm_m2": 95.6}, "ground_state": {"method": "r²SCAN+rVV10", "program": "dft", "energy_above_hull_meV_per_atom": null, "magnetic_order": "antiferromagnetic"}, "notes_on_the_results": {"notes": ["The plasma frequency is 1.60 eV in the ab plane and 0.97 along c, with a root mean square of 1.42. On their own k-mesh, these sums have 0.51 states per eV and atom at the Fermi level.", "The resistivity times λ is 35.7 × 10⁻¹⁶ Ω m² in the ab plane and 95.6 along c, with a harmonic mean of 45.2.", "The remaining notes are on the crystal's structure and ground state.", "The spin density's absolute value adds up to 0.82 μB per formula unit, and the moments within atomic spheres, without their signs, to 0.18. Before it's relaxed, this state lies 15.3 meV per atom below the one without spin. DFT often gives a metal weak moments that the real one lacks, so this one's may not be real.", "The energy above the hull has no value, since the competing phases weren't searched for spins that no one atom holds, which could lower them too. The crystal's state without spin lies at least 84 meV per atom above the hull, by our list of measured and predicted phases in the same method, and perhaps much more. Another structure of this formula, one from Alexandria in space group C2/m, lies 72 meV per atom below the crystal's state without spin."]}, "run_times": {"this_property": ["r²SCAN+rVV10 single point with band energies, 5 runs (6 atoms, 2,178 k-points, spin-polarised): from 79 s (bands at 320 k-points) to 3.8 min (bands at 518 k-points) on 4 vCPUs (Intel Xeon), summing to 12 min.", "BoltzTraP2, band interpolation and Boltzmann transport, 3 runs (6 atoms, 8 bands): from 6 s (77 irreducible k-points) to 8 s (518 irreducible k-points) on 4 vCPUs (AMD EPYC), summing to 21 s.", "Together these used 51 vCPU-minutes."]}}